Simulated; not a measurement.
{"formula": "V3RuRh6", "space_group": "P2_1/m", "property": "magnetic ground state among collinear orders", "method": {"name": "r²SCAN", "program": "dft", "known_error": "On metals of V to Ni other than oxides and halides in our tests, it told rightly whether a magnet has a net moment or is an antiferromagnet in 82 of 96, made strong magnets' net moments 14% too large on average, and gave moments to 13 of 22 that have no magnetic order. Its competing phases and elements may have used any of our builds. Put on one zero, their energies agreed within 0.13 meV per atom in nine of ten, but about one magnetic run in fifty ended in another state."}, "notes": ["The moments are spins alone, and a site's is that within a sphere whose radius is about 0.4 of its atom's shortest bond.", "A label such as V1 counts that element's sites, in the structure's order.", "The polarisation is averaged over about 0.1 eV.", "Moments that are too large can reverse the polarisation's sign, as they do in iron.", "In our tests r²SCAN made most magnetic metals' net moments too large, a few by over half. A weak moment can be several times too large, and even a large one may not be real."], "caution": "Some of these results are doubtful; see the notes after them.", "structure": {"cell": {"a": 7.156, "b": 4.284, "c": 9.322, "beta": 109.19}, "sites": [["V", "2e", 0.0875, 0.25, 0.2334], ["V", "2e", 0.3008, 0.25, 0.0299], ["V", "2e", 0.6932, 0.25, 0.6284], ["Ru", "2e", 0.9026, 0.25, 0.4336], ["Rh", "2e", 0.0957, 0.25, 0.7321], ["Rh", "2e", 0.2973, 0.25, 0.5319], ["Rh", "2e", 0.4924, 0.25, 0.3285], ["Rh", "2e", 0.5004, 0.25, 0.8351], ["Rh", "2e", 0.7012, 0.25, 0.1329], ["Rh", "2e", 0.8928, 0.25, 0.9287]], "relaxed_in": "r²SCAN", "starting_structure": "a calculated one from the Alexandria database"}, "values": {"magnetic_order": "ferromagnetic", "kind_of_order_is_decided_in_this_method": false, "net_moment_μB_per_formula_unit": 1.56, "magnetisation_T": 0.13, "site_moments_μB": {"V1": 0.92, "V2": 0.24, "V3": 0.85, "Ru": -0.17, "Rh1": -0.1, "Rh2": -0.11, "Rh3": -0.1, "Rh4": -0.12, "Rh5": -0.08, "Rh6": -0.08}, "spin_polarisation_at_fermi_level_percent": 13, "list_of_orders": [{"order": "parallel spins", "energy_meV_per_magnetic_atom": 0}, {"order": "spins opposed in all of the V3–V3 pairs at 3.69 Å, all of the V1–V1 pairs at 4.64 Å and none of the V1–V3 pairs at 5.32 Å", "energy_meV_per_magnetic_atom": 3.0}, {"order": "spins opposed in none of the V3–V3 pairs at 3.69 Å, all of the V1–V1 pairs at 4.64 Å and none of the V1–V3 pairs at 5.32 Å", "energy_meV_per_magnetic_atom": 3.4}]}, "ground_state": {"method": "r²SCAN", "program": "dft", "energy_above_hull_meV_per_atom": 41}, "notes_on_the_results": {"notes": ["By their coarse meshes of k-points, the list's energies can be several meV off.", "The magnetic order is undecided, since the lowest states are too close to rank with confidence. One of them has opposed spins and no net moment, and the values are for another.", "This is the lowest state found from 26 collinear starts. The list's distances and energies, per magnetic atom, are from rougher runs with fewer k-points, on the structure relaxed from parallel spins. With the two compared states relaxed and with the full k-points, the best other state lies 3.9 meV per magnetic atom higher. The list leaves out further states, from +5.3 up. The atoms that count as magnetic here are 2/3 of the V."]}}